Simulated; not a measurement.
{"formula": "W2Mn3Si", "space_group": "R-3m", "property": "magnetic moments under pressure", "method": {"name": "r²SCAN, from cells of slightly less and more volume with the shape and atoms relaxed, at 0 K", "program": "dft", "known_error": "In our tests of r²SCAN on three strongly magnetic metals, the net moment's fall with pressure was within 12% of the measured one in two of them, but three times too small in YFe₂, and in 29 crystals whose d ln m/d ln V was 1 or more, another meta-GGA found no magnetic order in half, and typically differed by a factor of two in the rest."}, "notes": ["r²SCAN can give V, Cr or Mn moments that are too large, or that the real metal lacks, and may then make it far too soft. In one test, on ten metals in which a third or more of the atoms were of those elements and had at least 1 μB, three bulk moduli were 24 to 43% below the measured ones, and the rest within 18%.", "The values leave out spin–orbit coupling.", "The remaining notes are on the crystal's structure and ground state.", "r²SCAN can give a metal moments that are too large, or that the real one lacks, and can choose the wrong order."], "values": {"log_moment_slope_with_log_volume": 1.99, "hydrostatic_bulk_modulus_GPa": 251}, "structure": {"cell": {"a": 4.761, "c": 11.652}, "sites": [["W", "6c", 0, 0, 0.3748], ["Mn", "9d", 0.5, 0, 0.5], ["Si", "3a", 0, 0, 0]], "relaxed_in": "r²SCAN", "starting_structure": "a calculated one from the Alexandria database"}, "ground_state": {"method": "r²SCAN", "program": "dft", "energy_above_hull_meV_per_atom": 50, "magnetic_order": "antiferromagnetic"}, "notes_on_the_results": {"notes": ["With 2% less and more volume (steps of 0.02 in ln V), and the shape and atoms relaxed, in the same magnetic order, the pressure changes by +5.28 and −4.77 GPa, which is a bulk modulus of 251 GPa. Each 1% of volume changes a by 0.34% and c by 0.33%.", "The integral of the spin density's size, which is 1.10 μB per atom, changes by −3.91% when squeezed and by +4.06% when stretched, so d ln m/d ln V is 1.99."]}, "run_times": {"this_property": ["r²SCAN relaxation in a fixed cell, 5 runs (12 atoms, 784 k-points, spin-polarised): from 18 s (2 steps) to 22 s (3 steps) on 16 vCPUs (AMD EPYC), summing to 1.7 min."]}}